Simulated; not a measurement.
{"formula": "Ta8CN7", "space_group": "Fm-3m", "property": "core-level binding energy in X-ray photoemission", "of": {"line": "C 1s"}, "method": {"name": "HSE06 without the valence electrons' spin–orbit coupling, with a core electron lifted to the Fermi level on one atom in a supercell of 64 atoms, and the valence electrons relaxed (ΔSCF)", "program": "dft", "known_error": "In our tests without moments, this calculation in HSE06 missed 25 measured lines of B to Ti by 0.45 eV on average, mostly on the low side."}, "notes": ["The energies are the calculation's own, with no measured line to set their scale. In the supercell, the DFT code's search for a lower state of the electrons was off. Satellites, vibrations and surfaces are left out."], "structure": {"cell": {"a": 8.817}, "sites": [["Ta", "8c", 0.25, 0.25, 0.25], ["Ta", "24e", 0.2426, 0, 0], ["C", "4a", 0, 0, 0], ["N", "4b", 0.5, 0.5, 0.5], ["N", "24d", 0, 0.25, 0.25]], "relaxed_in": "r²SCAN", "starting_structure": "an ordered model of a disordered alloy, made by putting other elements into a structure from the Materials Project or the Crystallography Open Database and relaxing it with the learned potential PET-OMat"}, "values": {"binding_energy_from_the_fermi_level_eV": 283.5, "counted_from": "the Fermi level"}, "ground_state": {"method": "r²SCAN", "program": "dft", "energy_above_hull_meV_per_atom": 325, "magnetic_order": "none"}, "notes_on_the_results": {"notes": ["The same calculation in plain r²SCAN gives 283.70 eV. Part of that difference is the core's own, and alike in all of the element's crystals.", "The energies include −0.06 eV, by which a finer search of the k-points moves their zero in the ground state's own functional."]}, "run_times": {"this_property": ["HSE06 single point (16 atoms, 128 k-points): 28 s on 16 vCPUs (AMD EPYC).", "HSE06 ΔSCF core-level binding energy from a ground state and a spin-polarised core-hole run (64 atoms, 32 k-points): 12 min on 32 vCPUs (AMD EPYC).", "r²SCAN single point (16 atoms, 128 k-points): 7 s on 4 vCPUs (AMD EPYC).", "r²SCAN ΔSCF core-level binding energy from a ground state and a spin-polarised core-hole run (64 atoms, 32 k-points): 44 s on 16 vCPUs (AMD EPYC).", "Together these used 6.5 vCPU-hours."]}}